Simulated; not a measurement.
{"title": "Later ligand exchange, on amorphous InGaZnO₄ with 6.9 OH per nm²: first AlCl₃ monomer binds at O–H and loses Cl as HCl; and in this step the grafted group loses Cl as HCl to another O–H", "sort": "later ligand exchange", "process": "Steps of this sort occur in a precursor's half-cycle of atomic layer deposition. These molecules and this surface are one of many combinations that were calculated for comparison, and need not be a working process.", "equation": "O–H* + O–AlCl₂* → (O)₂AlCl* + HCl", "notation": "A star marks what is bound to the surface. The atoms before a grafted atom count the surface's hydrogens that its ligands have taken, and it may be bonded to more.", "surface": "amorphous InGaZnO₄ with 6.9 OH per nm², carrying the product of O–H* + AlCl₃ → O–AlCl₂* + HCl. Its Al atom is bonded to one O and one OH of the face's own", "molecules": ["AlCl₃, aluminium trichloride", "HCl, hydrogen chloride"], "series": [{"series": "on several surfaces: first AlCl₃ monomer binds at X–H and loses Cl as HCl; and in this step the grafted group loses Cl as HCl to another X–H", "what_changes": "the surface", "here": "amorphous InGaZnO₄ with 6.9 OH per nm²"}, {"series": "on amorphous InGaZnO₄ with 6.9 OH per nm²: first MCl₃ binds at O–H and loses Cl as HCl; and in this step the grafted group loses Cl as HCl to another O–H", "what_changes": "the central atom M", "here": "Al"}, {"series": "on amorphous InGaZnO₄ with 6.9 OH per nm²: first AlL₃ binds at O–H and loses L as HL; and in this step the grafted group loses L as HL to another O–H", "what_changes": "the ligand L", "here": "Cl"}, {"series": "on amorphous InGaZnO₄ with 6.9 OH per nm²: AlCl₃ monomer loses one Cl after another, the first as it arrives from the gas", "what_changes": "the number of ligands already lost", "here": 1}], "method": {"slab": "The slab was cut from a glass that the learned potential PET-MAD-S 1.6 quenched from the melt, and that r²SCAN+rVV10 relaxed to zero stress. Its lower part is held, and carries three split water molecules. That potential placed the water, and annealed the slab, and r²SCAN+rVV10 then chose among several forms. This is one patch of 1.2 nm² of one glass, whose sites differ from each other and from other patches'. For this record DFT relaxed all but the 49 held atoms of the slab's 107 (AlGa₁₂In₁₂Zn₁₂H₁₃O₅₅Cl₂), in a periodic cell of 10.83 by 10.76 Å at 88° (1.16 nm²) that is 27.5 Å high.", "dft": "Plane-wave PAW DFT in our DFT code, with a cutoff of 540 eV (around which the plane waves fade out), the Γ point alone, Gaussian smearing of 0.01 eV and a dipole correction. Each gas is one molecule in a box, at the same cutoff. Structures were converged on r²SCAN+rVV10's own forces, to 0.03 eV/Å unless a doubt says otherwise, by our optimiser, in which a learned potential only chooses the next point. Each energy is then a single point with a search for lower electronic states, magnetic ones included. The values in HSE06-D3(BJ), rev-vdW-DF2, RPBE and ωB97M-V are such single points on r²SCAN+rVV10's structures, and not those methods' own minima or saddles. RPBE has no dispersion term, so can put a state that dispersion binds, as it does a large adsorbed molecule, far too high.", "search": "Paths were searched with the potential PET-MAD (PET-MAD-S 1.6, learned from r²SCAN without spin), with D3(BJ) added. From 16 choices of reacting atoms it relaxed 224 poses with the bonds half made, tried to climb from 37 of them to saddles, and drove the bonds from 20 other starts, and found 24 paths, repeats included. The choices were of these sorts: at an OH bonded to one Al and one In, with that group's own hydrogen; at an OH bonded to two Zn, with that group's own hydrogen; at an OH bonded to one Ga and one In, with that group's own hydrogen; at an OH bonded to one Ga and one In, with the proton of a neighbour, an OH bonded to one Ga and one In; at an OH bonded to one Al and one In, with the proton of a neighbour, an OH bonded to one Ga and one In; at an O atom bonded to two In and one Zn, with the proton of a neighbour, an OH bonded to one Ga and one In. A second learned potential made 168 further searches for saddles. 9 of the lowest paths were then tried in DFT. The record gives one that runs downhill from the gas if there is one, and otherwise the lowest, preferring those without side reactions. Each saddle has a negative curvature in DFT, and was followed down on both sides. A lower path, or another reaction altogether, may exist.", "zero_point_terms": "They are harmonic, from the vibrations of 13 atoms at and around the reacting bonds, with all the others held. Each is for r²SCAN+rVV10's own states, and needn't suit a method whose value is between others."}, "known_errors": ["This sort of step missed our check against measurements. Against 4 measured apparent activation energies, of silanes with silica's OH and of water with Al–CH₃, with zero-point terms added, r²SCAN+rVV10 was off by 0.27 eV on average (31% of their mean size), and too low in 2. On the same structures the error was 0.26 eV (30%) in HSE06-D3(BJ), 0.28 eV (33%) in rev-vdW-DF2, 0.48 eV (56%) in RPBE. Of 5 differences over 0.3 eV between those cases, r²SCAN+rVV10 had the right sign in 3, and was off by 0.45 eV (55%) on average. One reference was measured in supercritical CO₂, and one is our slope through two measured rates. No barrier of a metal precursor, or on a nitride, was checked. As a rough test of energies, one molecule's ligand exchanges in r²SCAN+rVV10 released this share of a whole cycle's measured heat, which includes the film's condensation: 72% for Al₂O₃.", "In 97 random steps of this kind, searched with one potential, a second search with twice the tries found a path more than 0.1 eV lower, or one with no barrier, in 16, where barriers averaged 0.9 eV. Three slower ones hadn't ended, and neither search can find a mechanism that wasn't among its routes.", "On our structures, mostly of non-metals, VASP's single points repeated 133 of r²SCAN+rVV10's barriers to 0.008 eV on average (1% of their mean size), and 159 reaction energies to 0.012 eV (1%). A finer k-mesh moved such values by under 0.01 eV on average (under 1%), and by 0.17 eV at most.", "Energies are electronic ones, extrapolated to no smearing, with no zero-point, thermal or entropy terms and no spin–orbit coupling. They hold for this slab and coverage, and the slab's size wasn't varied for this case."], "doubts": ["Some of these results are doubtful; see the notes after them."], "reacting_bonds": {"site_and_mechanism": "at an O atom bonded to two In and one Zn, with the proton of a neighbour, an OH bonded to one Ga and one In", "bonds_to_form": ["H104–Cl107", "Al105–O68"], "bonds_to_break": ["O76–H104"], "bonds_free_to_break_or_stay": ["Al105–Cl107"]}, "outcome": "One saddle was found on the path. After that the atoms had to be dragged into the product's bonding, and fell out of it when they were let go, so the path's end is no minimum. The path's end lies 0.64 eV above the saddle, so the whole step needs more than its barrier. The path's largest rise is from the surface before the step to the products apart.", "values": [{"quantity": "barrier, for a part of the step", "definition": "The energy of the saddle less that of the surface before the step.", "eV": {"r²SCAN+rVV10": 1.02, "HSE06-D3(BJ)": 1.08, "rev-vdW-DF2": 1.03, "RPBE": 1.25, "ωB97M-V": 1.04}, "agreement": "The slab's 4 methods with dispersion span 0.06 eV, or 6% of r²SCAN+rVV10's value.", "zero_point_term_to_add_eV": {"r²SCAN+rVV10": -0.01}}, {"quantity": "largest rise", "definition": "Each method's own largest rise from one state to a later one, between the reactants and the products, among the states that it calculated. In r²SCAN+rVV10 it's from the surface before the step to the products apart.", "eV": {"r²SCAN+rVV10": 1.85, "HSE06-D3(BJ)": 1.81, "rev-vdW-DF2": 1.63, "RPBE": 1.27, "ωB97M-V": 1.85}, "agreement": "The slab's 4 methods with dispersion span 0.22 eV, or 12% of r²SCAN+rVV10's value.", "zero_point_term_to_add_eV": {"r²SCAN+rVV10": -0.15}}, {"quantity": "reaction energy", "definition": "The energy of the products apart less that of the surface before the step. It's negative where the step releases energy. The surface after was relaxed from this path's end, and may not be in its lowest form.", "eV": {"r²SCAN+rVV10": 1.85, "HSE06-D3(BJ)": 1.81, "rev-vdW-DF2": 1.63, "RPBE": 1.27, "ωB97M-V": 1.85}, "agreement": "The slab's 4 methods with dispersion agree on the sign, and span 0.22 eV, or 12% of r²SCAN+rVV10's value. RPBE, without dispersion, has the same sign as r²SCAN+rVV10.", "zero_point_term_to_add_eV": {"r²SCAN+rVV10": -0.15}}], "notes": ["Where two minima follow each other on the path, the saddle between them wasn't located. They can differ in conformation or in bonding.", "A separate search over sites and conformers found no product of this equation alone that lies more than 0.05 eV below this path's.", "No rate is given, since the barrier or the vibrations that were calculated don't support one."], "states": {"about": "All of these are r²SCAN+rVV10's, unless a key names another method. An atom's number is its place in the cell, and a bonded neighbour is any atom within about 1.3 times the sum of the covalent radii, which at a saddle can be a mere contact. Energies count from the surface before the step, with any arriving gas far away. An imaginary wavenumber is from DFT's curvature along a direction that the optimiser's model gave, so its size is a lower limit. Stiff vibrations are the harmonic ones above 1300 cm⁻¹, of the atoms around the reacting bonds alone. A slab's gap and edges are those of the whole thin slab at its k-points, surface states and underside included, so they aren't the material's own. Where a molecule has no bound empty level, its LUMO is a state of its box. The dipole is the whole cell's, and is positive where its positive end is on top.", "in_order": [{"state": "the surface before the step", "is": "a minimum", "energy_eV": 0.0, "lengths_Å": {"H104–Cl107": 4.06, "Al105–O68": 3.77, "O76–H104": 0.97, "Al105–Cl107": 2.25}, "stiff_vibrations_per_cm": [3095, 3782], "bonded_neighbours_Å": {"O68": "Zn75 1.90, In63 2.04, In64 2.15", "O76": "H104 0.97, Ga65 1.86, In63 2.16", "H104": "O76 0.97", "Al105": "O94 1.73, O99 1.79, Cl106 2.10, Cl107 2.25", "Cl107": "Al105 2.25, In63 2.89"}, "bader_charges_e": {"O68": -1.28, "O76": -1.24, "H104": 0.61, "Al105": 2.53, "Cl107": -0.8}, "gap_eV": {"r²SCAN+rVV10": 2.22, "HSE06-D3(BJ)": 3.35}, "band_edges_from_the_vacuum_eV": {"r²SCAN+rVV10": {"highest_filled": -7.5, "lowest_empty": -5.28}, "HSE06-D3(BJ)": {"highest_filled": -8.35, "lowest_empty": -5.0}}, "dipole_e_Å": -1.22}, {"state": "the path's start", "is": "a minimum", "energy_eV": 0.0, "lengths_Å": {"H104–Cl107": 4.06, "Al105–O68": 3.76, "O76–H104": 0.97, "Al105–Cl107": 2.25}}, {"state": "the saddle", "is": "a saddle", "energy_eV": 1.02, "lengths_Å": {"H104–Cl107": 2.69, "Al105–O68": 2.49, "O76–H104": 0.97, "Al105–Cl107": 2.43}, "angles_deg": {"O76–H104–Cl107": 104, "Al105–Cl107–H104": 134, "Cl107–Al105–O68": 76}, "imaginary_wavenumber_per_cm": 129, "stiff_vibrations_per_cm": [3723, 3775], "bonded_neighbours_Å": {"O68": "Zn75 1.90, In63 2.09, In64 2.24", "O76": "H104 0.97, Ga65 1.85, In63 2.19", "H104": "O76 0.97", "Al105": "O94 1.73, O99 1.78, Cl106 2.18, Cl107 2.43", "Cl107": "Al105 2.43, In63 2.61"}, "bader_charges_e": {"O68": -1.34, "O76": -1.24, "H104": 0.6, "Al105": 2.52, "Cl107": -0.75}, "gap_eV": {"r²SCAN+rVV10": 2.04, "HSE06-D3(BJ)": 3.1}, "dipole_e_Å": -1.05, "other_bonds_since_the_reactants": "Zn60–O96 formed"}, {"state": "intermediate 1", "is": "a minimum", "energy_eV": 0.41, "lengths_Å": {"H104–Cl107": 2.46, "Al105–O68": 1.81, "O76–H104": 0.97, "Al105–Cl107": 3.54}, "other_bonds_since_the_reactants": "Zn60–O96 formed, and In31–O72 and In64–O68 parted"}, {"state": "the path's end", "is": "no minimum, but the point to which the atoms were dragged", "energy_eV": 1.66, "lengths_Å": {"H104–Cl107": 1.28, "Al105–O68": 1.8, "O76–H104": 2.71, "Al105–Cl107": 4.5}, "other_bonds_since_the_reactants": "Zn60–O96 formed, and In63–Cl107 and In64–O68 parted"}, {"state": "the surface after the step", "is": "a minimum", "lengths_Å": {"Al105–O68": 1.8}, "stiff_vibrations_per_cm": [3863], "bonded_neighbours_Å": {"O68": "Al105 1.80, Zn75 1.92, In63 2.14", "O76": "Ga65 1.77, In63 1.99", "Al105": "O94 1.73, O99 1.76, O68 1.80, Cl106 2.16"}, "bader_charges_e": {"O68": -1.47, "O76": -1.24, "Al105": 2.55}, "gap_eV": {"r²SCAN+rVV10": 2.04, "HSE06-D3(BJ)": 3.12}, "band_edges_from_the_vacuum_eV": {"r²SCAN+rVV10": {"highest_filled": -6.97, "lowest_empty": -4.93}, "HSE06-D3(BJ)": {"highest_filled": -7.81, "lowest_empty": -4.68}}, "dipole_e_Å": -1.02, "other_bonds_since_the_reactants": "Zn60–O96 formed, and In64–O68 parted"}, {"state": "the leaving gas", "is": "a molecule of HCl", "lengths_Å": {"H104–Cl107": 1.28}, "stiff_vibrations_per_cm": [2971], "bonded_neighbours_Å": {"H104": "Cl107 1.28", "Cl107": "H104 1.28"}, "bader_charges_e": {"H104": 0.29, "Cl107": -0.29}, "homo_lumo_gap_eV": {"r²SCAN+rVV10": 7.77, "HSE06-D3(BJ)": 8.29}}]}, "structures": {"about": "Positions in Å of the reacting groups and the atoms that hold them, with the vacuum along +z. The slab is periodic in its plane, so two bonded atoms may be printed a cell apart. The minima and saddles are r²SCAN+rVV10's.", "the path's start": "In63 1.65 2.75 16.27; In64 -0.09 2.19 13.61; Ga65 4.72 3.30 14.74; O68 1.44 1.31 14.84; Zn75 1.47 -0.58 15.02; O76 3.75 3.27 16.33; O94 -0.84 -0.47 17.32; O99 0.02 2.21 17.60; H104 3.85 4.07 16.87; Al105 0.14 0.57 18.29; Cl106 -0.13 0.44 20.37; Cl107 2.33 0.42 17.82", "the saddle": "In63 1.69 2.89 16.38; In64 -0.10 2.18 13.79; Ga65 4.69 3.38 14.69; O68 1.06 1.15 15.40; Zn75 1.30 -0.66 14.88; O76 3.74 3.66 16.25; O94 -0.83 -0.34 17.26; O99 0.36 2.06 18.02; H104 4.22 3.37 17.02; Al105 0.70 0.33 17.73; Cl106 1.38 -1.41 18.83; Cl107 3.01 1.07 17.72", "the surface after the step": "In63 1.80 2.96 16.37; In64 -0.17 2.22 13.69; Ga65 4.64 3.31 14.88; O68 1.23 0.96 15.85; Zn75 1.32 -0.69 14.88; O76 3.75 3.36 16.42; O94 -0.91 -0.32 17.36; O99 0.91 2.02 18.20; Al105 0.64 0.44 17.47; Cl106 2.03 -0.94 18.40"}, "notes_on_the_results": {"doubts": ["By the path's end, Zn60–O96 formed too. The equation doesn't show that, and the energies include it.", "The step draws O94 and O68, which are to hold Al105, from 3.8 to 2.9 Å apart. Its energies include any strain of that, and may be far lower at a closer pair."]}, "run_times": ["search for the lowest product with the learned potential PET-MAD and D3(BJ), 2 runs (107 to 109 atoms): 557 to 651 s each on 16 vCPUs (AMD EPYC).", "first guesses at the step's saddles with the learned potential PET-MAD and D3(BJ), 2 runs (107 to 109 atoms): 452 to 686 s each on 16 vCPUs (AMD EPYC).", "relaxations with a learned potential, and not DFT, 2 runs (105 to 107 atoms): 24 to 37 s each on one shared H100.", "checks of the proposed structures with the learned potential PET-MAD and D3(BJ), 3 runs (107 to 109 atoms): 40 to 148 s each on 8 vCPUs (AMD EPYC, Intel Xeon).", "r²SCAN+rVV10 relaxation in our DFT code, with the learned potential PET-MAD choosing the steps, 10 runs (105 to 107 atoms): 54 to 222 s each on 16 vCPUs (AMD EPYC, Intel Xeon).", "r²SCAN+rVV10 single point in our DFT code, with a search for lower electronic states, 16 runs (105 to 107 atoms): 67 to 1,066 s each on 16 vCPUs (AMD EPYC, Intel Xeon).", "r²SCAN+rVV10 relaxation of a molecule in our DFT code, with the learned potential PET-MAD choosing the steps, 2 runs (2 to 4 atoms): 16 s each on 8 vCPUs (AMD EPYC, Intel Xeon).", "r²SCAN+rVV10 single point of a molecule in our DFT code, with a search for lower electronic states, 2 runs (2 to 4 atoms): 15 to 17 s each on 8 vCPUs (AMD EPYC).", "search for the step's paths with the learned potential PET-MAD and D3(BJ) (107 atoms): 7,540 s on 16 vCPUs (AMD EPYC).", "searches for saddles and their ends with a learned potential, and not DFT, 3 runs (107 atoms): 44 to 583 s each on one shared H100.", "turning groups about their bonds, with no energies: 3 s on 4 vCPUs (AMD EPYC).", "r²SCAN+rVV10 search for saddles and their ends in our DFT code, with the learned potential PET-MAD choosing the steps (107 atoms): 11,302 s on 16 vCPUs (Intel Xeon).", "rev-vdW-DF2 single point of a molecule in our DFT code, with a search for lower electronic states (2 atoms): 12 s on 8 vCPUs (AMD EPYC).", "RPBE single point of a molecule in our DFT code, with a search for lower electronic states (2 atoms): 7 s on 8 vCPUs (AMD EPYC).", "HSE06-D3(BJ) single point of a molecule in our DFT code, with a search for lower electronic states (2 atoms): 12 s on 8 vCPUs (AMD EPYC).", "ωB97M-V single point of a molecule in our DFT code, with a search for lower electronic states (2 atoms): 30 s on 8 vCPUs (AMD EPYC).", "rev-vdW-DF2 single point in our DFT code, with a search for lower electronic states (107 atoms): 180 s on 16 vCPUs (Intel Xeon).", "RPBE single point in our DFT code, with a search for lower electronic states (107 atoms): 59 s on 16 vCPUs (Intel Xeon).", "HSE06-D3(BJ) single point in our DFT code, with a search for lower electronic states (107 atoms): 15 s on one H100.", "ωB97M-V single point in our DFT code, with a search for lower electronic states (107 atoms): 25 s on one H100.", "rev-vdW-DF2 single points on 2 structures in our DFT code, with a search for lower electronic states (107 atoms): 137 s on 16 vCPUs (Intel Xeon).", "RPBE single points on 2 structures in our DFT code, with a search for lower electronic states (107 atoms): 59 s on 16 vCPUs (AMD EPYC).", "HSE06-D3(BJ) single points on 2 structures in our DFT code, with a search for lower electronic states (107 atoms): 415 s on 16 vCPUs (AMD EPYC).", "ωB97M-V single points on 2 structures in our DFT code, with a search for lower electronic states (107 atoms): 2,171 s on 16 vCPUs (Intel Xeon).", "r²SCAN+rVV10 force constants by finite differences in our DFT code, 3 runs (105 to 107 atoms): 611 to 1,392 s each on 16 vCPUs (AMD EPYC, Intel Xeon).", "r²SCAN+rVV10 force constants by finite differences in our DFT code (2 atoms): 26 s on 8 vCPUs (AMD EPYC)."]}